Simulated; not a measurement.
{"reaction": "GaMe3(NCMe) → GaMe3 + MeCN", "what": "Loss of NCMe from (acetonitrile)trimethylgallium as a neutral molecule, in the gas", "ligands": {"Me": "methyl", "NCMe": "acetonitrile"}, "about": "Each species is calculated as one uncharged molecule in vacuum, in its lowest form found, whatever its form in a real solid, liquid or vapour. Molecules are chosen to fill series, and some have never been made.", "series": ["Loss of NCMe from MMe3(NCMe) as a neutral molecule, in the gas", "Loss of L from GaMe3L as a neutral molecule, in the gas", "Loss of NCMe from Ga(NCMe)Z3 as a neutral molecule, in the gas"], "method": {"program": "The DFT code, in Gaussian basis sets, with all electrons and scalar relativity (X2C).", "structures": "Shapes, conformers and spins were searched with the learned potential OrbMol-v2. The lowest few of each spin were then relaxed in PBE0-D3(BJ), which also gave the harmonic vibrations. That used x2c-TZVPPall on C and H, and the energies' basis on other atoms.", "energies": "Single points on those structures, each with a search for lower electronic states, in x2c-TZVPPall (quadruple zeta from K on) with added diffuse functions, and with no counterpoise correction. Open shells are unrestricted, and so is a singlet where that lowers it. Each species has the spin that is lowest in ωB97M-V, which is the main method. ωB97M(2) is a double hybrid.", "CCSD(T)": "On restricted Hartree–Fock orbitals, in x2c-TZVPPall, plus MP2's change on going to x2c-QZVPPall with added diffuse functions. Hf to Hg instead have cc-pwCVTZ-PP and cc-pwCVQZ-PP, with core potentials. The valence is correlated, with any shells just under it, and the rest is frozen. It isn't extrapolated to a complete basis.", "thermal_terms": "An ideal gas at 1 bar, of rigid rotors with PBE0-D3(BJ)'s unscaled harmonic vibrations. The entropy of modes under about 100 cm⁻¹ is damped by Grimme's formula. Only one conformer counts, so entropies and free energies of floppy molecules are rough. All the methods share these terms, and the spin–orbit shift.", "charges_and_bond_orders": "Intrinsic charges and spin populations come from the DFT code's own form of intrinsic atomic orbitals, and bond orders are Wiberg–Mayer indices in similar orbitals.", "spin_orbit_coupling": "Only degenerate radicals' first-order lowering is counted, from their PBE0 orbitals, or for a free atom from the DFT code's built-in PBE atom."}, "check_against_measurements": "On 25 measured binding enthalpies of neutral ligands (mostly CO on transition metals, and amines and ethers on group 13), ωB97M-V is off by a mean of 13 kJ/mol (12%), and misses the marks that were set beforehand. Its changes between like molecules are 52% off, and 23 of the 27 clear ones have the right sign. The other methods' mean errors are PBE0-D3(BJ) 14% (a miss), r²SCAN-D4 17% (a miss), ωB97M(2) 27% (a miss), CCSD(T) 9.9% on 18. CCSD(T)'s leaves out 2 cases with a free Cu atom or opposed spins, withheld by a rule made after this check showed that such values can be far off.", "check_of_the_search": "Of 139 random reactions that were searched again, with 2.5 times the effort and other random starts, 0 of 263 species and 2 of 32 saddles came out over 4 kJ/mol lower. The largest fall in a barrier was 41 kJ/mol (13%). The reaction enthalpies moved by a mean of 0.1 kJ/mol (0.04%). That leaves out 1 whose repeat hadn't ended.", "products_less_reactants": {"enthalpy_at_298_K_kJ_per_mol": {"ωB97M-V": 40.2, "PBE0-D3(BJ)": 40.3, "r²SCAN-D4": 44.0, "ωB97M(2)": 43.0, "CCSD(T)": 43.0}, "agreement": "The 5 values agree on its sign. They span 4 kJ/mol, or 9% of ωB97M-V's.", "its_parts_kJ_per_mol": {"ωB97M-V electronic energy": 45.8, "spin–orbit shift": 0.0, "PBE0-D3(BJ) zero-point energy": -4.9, "heating to 298 K": -0.7}, "PBE0-D3(BJ)_entropy_at_298_K_J_per_mol_K": 139, "ωB97M-V_Gibbs_energy_at_1_bar_kJ_per_mol": {"298 K": -1, "500 K": -31, "700 K": -59}, "D3(BJ)_dispersion's_part_of_PBE0's_value_kJ_per_mol": 8.4}, "the_broken_bond_in_PBE0-D3(BJ)": {"ligand": "NCMe", "distances_Å": {"Ga–N": 2.228}, "bond_order": 0.36, "relaxed_force_constant_N_per_m": 37, "ligand's_intrinsic_charge_e": 0.2, "ligand's_Bader_charge_e": 0.04, "electronic_energy_to_part_the_unrelaxed_fragments_kJ_per_mol": 56, "their_relaxation_afterwards_kJ_per_mol": {"the rest": -10, "the ligand": 0}}, "ceilings_on_the_rate": {"method": "A rough ceiling, as no path was searched: the equilibrium constant, times the rate at which the two products would rejoin if every collision of hard spheres 5 Å across did so, and at most kT/h. A barrier to rejoining, a change of spin or the need to line up makes the real rate lower, perhaps by powers of ten. It's the forward rate alone, in the high-pressure limit, so a small molecule at a reactor's pressure can be far slower, and a surface far faster. The rates aren't checked against measurements, and an error of 10 kJ/mol changes one 8-fold at 300 °C. The methods share their entropies, whose error can be tenfold too, and isn't in the spread.", "200 °C": {"log10_of_the_rate_per_s": {"ωB97M-V": 12.8, "PBE0-D3(BJ)": 12.8, "r²SCAN-D4": 12.4, "ωB97M(2)": 12.5, "CCSD(T)": 12.5}, "spread_across_methods_in_powers_of_ten": 0.4, "in_ωB97M-V": {"set_by": "the products' parting", "ΔH_kJ_per_mol": 38, "log10_of_the_prefactor_of_exp(−ΔH/RT)_per_s": 17.0}}, "300 °C": "In every method it's at the cap that kT/h sets, 10^13.1 per s, so the energies don't limit it.", "400 °C": "In every method it's at the cap that kT/h sets, 10^13.1 per s, so the energies don't limit it."}, "species": [{"species": "GaMe3(NCMe)", "name": "(acetonitrile)trimethylgallium", "formula": "C5H12GaN", "spin": "singlet", "starts_relaxed": {"by the learned potential": 48, "by DFT, until clearly higher": 2}, "in_PBE0-D3(BJ)": {"bonds_to_the_centre": [{"ligand": "Me", "count": 3, "distances_Å": {"Ga–C": 1.979}, "bond_order": 0.84, "relaxed_force_constant_N_per_m": 215, "ligand's_intrinsic_charge_e": -0.35}, {"ligand": "NCMe", "count": 1, "distances_Å": {"Ga–N": 2.228}, "bond_order": 0.36, "relaxed_force_constant_N_per_m": 37, "ligand's_intrinsic_charge_e": 0.2}], "angles_degrees": {"C–Ga–C": [118, 119], "C–Ga–N": [97]}, "centre's_charge_e": {"intrinsic": 0.85, "Bader": 1.38}, "dipole_moment_D": 6.96, "highest_filled_level_eV": -6.53, "orbital_gap_eV": 5.82, "zero_point_energy_kJ_per_mol": 403.2, "entropy_at_298_K_J_per_mol_K": 466, "strongest_harmonic_infrared_bands_[cm⁻¹,km/mol]": [[565, 87], [744, 99], [762, 97], [3035, 67], [3124, 73]], "atoms_Å": "Ga 0.000 0.000 0.000; C 1.503 -0.989 -0.823; H 1.729 -1.884 -0.235; H 1.266 -1.317 -1.837; H 2.413 -0.385 -0.859; C -1.837 -0.682 -0.267; H -2.587 0.082 -0.052; H -2.025 -1.523 0.406; H -1.990 -1.039 -1.288; C 0.364 1.126 1.585; H 1.296 1.685 1.476; H -0.445 1.836 1.773; H 0.462 0.498 2.476; C -0.223 3.601 -3.191; C -0.154 2.515 -2.242; N -0.099 1.654 -1.489; H 0.582 3.505 -3.921; H -1.181 3.578 -3.710; H -0.121 4.554 -2.671"}}, {"species": "GaMe3", "name": "trimethylgallium (TMGa)", "formula": "C3H9Ga", "spin": "singlet", "starts_relaxed": {"by the learned potential": 16, "by DFT, until clearly higher": 1}, "in_PBE0-D3(BJ)": {"bonds_to_the_centre": [{"ligand": "Me", "count": 3, "distances_Å": {"Ga–C": 1.963}, "bond_order": 0.87, "relaxed_force_constant_N_per_m": 228, "ligand's_intrinsic_charge_e": -0.32}], "angles_degrees": {"C–Ga–C": [119, 120, 121]}, "centre's_charge_e": {"intrinsic": 0.96, "Bader": 1.32}, "dipole_moment_D": 0.02, "highest_filled_level_eV": -7.41, "orbital_gap_eV": 6.9, "zero_point_energy_kJ_per_mol": 279.1, "entropy_at_298_K_J_per_mol_K": 363, "strongest_harmonic_infrared_bands_[cm⁻¹,km/mol]": [[578, 88], [742, 48], [769, 67], [778, 57], [1222, 43]], "atoms_Å": "Ga 0.000 0.000 0.000; C -1.648 0.258 -1.034; H -2.503 -0.160 -0.495; H -1.580 -0.283 -1.982; H -1.853 1.307 -1.251; C 1.175 1.512 0.440; H 2.030 1.514 -0.244; H 1.577 1.424 1.451; H 0.670 2.474 0.342; C 0.517 -1.806 0.576; H 0.737 -1.819 1.646; H -0.250 -2.553 0.368; H 1.435 -2.108 0.063"}}, {"species": "MeCN", "name": "acetonitrile", "formula": "C2H3N", "smiles": "CC#N", "spin": "singlet"}], "run_times": ["search over shapes, conformers and spins, with the learned potential OrbMol-v2, 3 runs (6 to 19 atoms): 12 to 130 s each on 4 vCPUs (AMD EPYC).", "PBE0-D3(BJ) relaxations and vibrations, in the DFT code (19 atoms): 161 s on 8 vCPUs (AMD EPYC).", "single points in four functionals, with PBE0's charges and bond orders, in the DFT code (19 atoms): 114 s on 8 vCPUs (Intel Xeon).", "PBE0-D3(BJ) relaxations and vibrations, in the DFT code, 2 runs (6 to 13 atoms): 22 to 44 s each on 4 vCPUs (AMD EPYC).", "single points in four functionals, with PBE0's charges and bond orders, in the DFT code, 2 runs (6 to 13 atoms): 14 to 55 s each on 4 vCPUs (AMD EPYC).", "CCSD(T) in a triple-zeta basis, and MP2 in a quadruple-zeta one, in the DFT code, 2 runs (13 to 19 atoms): 19 to 248 s each on 16 vCPUs (AMD EPYC).", "CCSD(T) in a triple-zeta basis, and MP2 in a quadruple-zeta one, in the DFT code (6 atoms): 6 s on 4 vCPUs (AMD EPYC).", "PBE0-D3(BJ) single points of the two unrelaxed fragments, in the DFT code (13 atoms): 12 s on 4 vCPUs (AMD EPYC)."]}